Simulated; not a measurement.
{"formula": "Sr2TiPt4Ga3", "space_group": "P-4m2", "property": "magnetic moments under pressure", "method": {"name": "r²SCAN, from cells of slightly less and more volume with the shape and atoms relaxed, at 0 K", "program": "dft", "known_error": "In our tests of r²SCAN on three strongly magnetic metals, the net moment's fall with pressure was within 12% of the measured one in two of them, but three times too small in YFe₂, and in 29 crystals whose d ln m/d ln V was 1 or more, another meta-GGA found no magnetic order in half, and typically differed by a factor of two in the rest."}, "notes": ["The values leave out spin–orbit coupling."], "caution": "The crystal's structure or ground state is in some doubt; see the notes after the results.", "structure": {"cell": {"a": 4.21, "c": 11.088}, "sites": [["Sr", "2g", 0, 0.5, 0.2565], ["Ti", "1a", 0, 0, 0], ["Pt", "1c", 0.5, 0.5, 0.5], ["Pt", "1d", 0, 0, 0.5], ["Pt", "2g", 0, 0.5, 0.8628], ["Ga", "1b", 0.5, 0.5, 0], ["Ga", "2g", 0, 0.5, 0.6294]], "relaxed_in": "r²SCAN", "starting_structure": "a calculated one from the Alexandria database"}, "values": {"log_moment_slope_with_log_volume": 1.21, "hydrostatic_bulk_modulus_GPa": 106}, "ground_state": {"method": "r²SCAN", "program": "dft", "energy_above_hull_meV_per_atom": 33, "magnetic_order": "antiferromagnetic"}, "notes_on_the_results": {"notes": ["With 2% less and more volume (steps of 0.02 in ln V), and the shape and atoms relaxed, in the same magnetic order, the pressure changes by +2.27 and −1.98 GPa, which is a bulk modulus of 106 GPa. Each 1% of volume changes a by 0.42% and c by 0.17%.", "The integral of the spin density's size, which is 0.07 μB per atom, changes by −2.63% when squeezed and by +2.19% when stretched, so d ln m/d ln V is 1.21.", "The remaining notes are on the crystal's structure and ground state.", "DFT often gives a metal weak moments that the real one lacks, so this one's may not be real.", "Spin–orbit coupling takes the ground state's density of states at the Fermi level from 0.42 to 0.51 per eV per atom.", "Spin–orbit coupling takes the ground state's largest spin moment from 0.30 to 0.19 μB."]}, "run_times": {"this_property": ["r²SCAN relaxation in a fixed cell, 7 runs (20 atoms, 243 k-points, spin-polarised): from 37 s (1 step) to 3.2 min (3 steps) on 16 vCPUs, summing to 12 min."]}}